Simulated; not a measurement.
{"formula": "Zr2NiAl2", "space_group": "C2/c", "property": "relaxed structure and formation energy", "method": {"name": "r²SCAN", "program": "dft", "known_error": "On alloys and other crystals with few anions or none in our tests, it missed measured formation enthalpies by 0.05 eV per atom and volumes by 1.5% on average. Its competing phases and elements may have used any of our builds. Put on one zero, their energies agreed within 0.13 meV per atom in nine of ten, but about one magnetic run in fifty ended in another state."}, "notes": ["A learned potential took the relaxation's first steps, and DFT finished it. No distortion of lower symmetry was looked for, except any that an order of spins or orbitals brings, so the crystal may be unstable against one.", "The hull is built from a list of measured and predicted phases of these elements, in the same method. Most of those were relaxed by a learned potential and then loosely by DFT, which in a few left the potential's cell as it was.", "In our tests the cohesive energies of 22 transition metals missed by 0.4 eV per atom on average, and a compound carries its elements' errors in proportion.", "The states at the Fermi level are averaged over about 0.1 eV.", "The formation energy is relative to ω-Zr (lower in r²SCAN than its usual form), ferromagnetic fcc Ni and fcc Al.", "Our list of phases has no other structure of this formula, so none was compared."], "structure": {"cell": {"a": 9.477, "b": 5.509, "c": 6.896, "beta": 103.84}, "sites": [["Zr", "8f", 0.1425, 0.1046, 0.144], ["Ni", "4e", 0, 0.6909, 0.25], ["Al", "8f", 0.1237, 0.3881, 0.4902]], "relaxed_in": "r²SCAN", "before_relaxation": {"source": "a calculated one from the Alexandria database", "space_group": "C2/c", "cell": {"a": 9.504, "b": 5.523, "c": 6.946, "beta": 103.91}, "sites": [["Zr", "8f", 0.1423, 0.1047, 0.1446], ["Ni", "4e", 0, 0.6918, 0.25], ["Al", "8f", 0.1247, 0.3882, 0.4906]]}}, "values": {"formation_energy_eV_per_atom": -0.524, "energy_above_hull_meV_per_atom": 99, "cohesive_energy_eV_per_atom": 5.17, "band_gap_eV": 0.0, "states_at_fermi_level_per_eV_per_atom": 0.87, "unenhanced_sommerfeld_coefficient_mJ_per_K2_per_mol_of_atoms": 2.04, "density_g_per_cm3": 5.61, "volume_Å3_per_atom": 17.48, "magnetic_order": "none", "dimensions_of_bonding": 3, "is_polar": false, "nearest_neighbours_Å": {"Ni–Al": 2.4, "Zr–Ni": 2.83}, "neighbours": {"Zr": "4 Ni (2 at 2.83 to 2.95 and 2 at 3.32 to 3.64 Å), 6 Al at 2.86 to 2.98 Å and 7 Zr at 3.16 to 3.64 Å", "Ni": "4 Al (2 at 2.40 and 2 at 2.44 Å) and 6 Zr (2 at 2.83, 2 at 2.95 and 2 at 3.32 Å)", "Al": "2 Ni at 2.40 and 2.44 Å, 2 Al at 2.68 and 2.81 Å and 6 Zr at 2.86 to 2.98 Å"}, "lowest_mixture_of_other_formulas": [{"formula": "ZrNiAl", "space_group": "P-62m", "share_of_atoms": 0.6, "formation_energy_eV_per_atom": -0.677, "structure_is_from": "the Materials Project"}, {"formula": "Zr6Al7", "space_group": "R-3m", "share_of_atoms": 0.26, "formation_energy_eV_per_atom": -0.558, "structure_is_by_analogy": true}, {"formula": "Zr4Al3", "space_group": "P6/mmm", "share_of_atoms": 0.14, "formation_energy_eV_per_atom": -0.512, "structure_is_from": "the Materials Project"}], "energy_above_that_mixture_meV_per_atom": 99}, "notes_on_the_results": {"notes": ["No lower state came from starting with parallel or opposed spins."]}, "run_times": {"relaxation_and_ground_state": ["The learned potential PET-OMat, first guess at the structure, which DFT may not use (10 atoms): 8 s on 4 vCPUs (AMD EPYC).", "r²SCAN single point, 3 runs (10 atoms): from 15 s (192 k-points, light settings) to 30 s (240 k-points, light settings) on 4 vCPUs (Intel Xeon), summing to 69 s.", "r²SCAN single point, 15 runs: from 5 s (10 atoms, 192 k-points, spin-polarised, light settings) to 46 s (20 atoms, 120 k-points, spin-polarised, light settings) on 16 vCPUs, summing to 5.3 min.", "r²SCAN relaxation (10 atoms, 245 k-points, 6 steps): 9 s on 16 vCPUs (AMD EPYC).", "r²SCAN single point with band energies (10 atoms, 245 k-points, bands at 320 k-points): 18 s on 16 vCPUs (Intel Xeon).", "Together these used 97 vCPU-minutes."]}}